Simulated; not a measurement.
{"formula": "ZnSiAs2", "space_group": "I-42d", "property": "the electronic and static permittivities, Born charges and optical vibrations at Γ", "method": {"name": "the dielectric response, starting from the crystal as relaxed in revPBE", "program": "our DFT code", "run_in": "revPBE", "as_run": ["Our DFT code calculated the response to a field and the vibrations at Γ by perturbation theory in revPBE, for the relaxed crystal. The k-mesh may be coarse for the vibrations. It wasn't refined further, since a small error in their forces would change the static permittivity by under 4%."], "by_quantity": ["birefringence: revPBE, of the electrons alone, at long wavelengths; in size", "refractive index: revPBE, of the electrons alone, at long wavelengths"], "in_general": "Perturbation theory gives the electronic permittivity and, except in most magnets, the Born charges. Where it can't take the ground state's functional, another stands in. Harmonic vibrations give the ions' part. Against measurements, r²SCAN's electronic permittivity was typically 5% off (HSE06's 2%), at worst 31% high or 66% low, and the top frequency 3%. Across 120 crystals, r²SCAN's static permittivity was typically 4% off below 20, and 21% above. Our DFT code gives the electrons' response and force constants. A repeat uses VASP. Our own scripts take slopes where runs give only forces or Berry phases, impose symmetry and sum rules, find the modes, and apply Gonze and Lee's formulas.", "caveats": ["In our tests r²SCAN's ε∞ was 7% above measurement in GaAs, but 29% in Cu₂O, whose band edge has d states."]}, "notes": ["Our DFT code calculated the response to a field and the vibrations at Γ by perturbation theory in revPBE, for the relaxed crystal. The k-mesh may be coarse for the vibrations. It wasn't refined further, since a small error in their forces would change the static permittivity by under 4%."], "caution": "Some of these results are doubtful; see the notes after them.", "values": {"electronic_permittivity": 13.14, "static_permittivity": 15.1, "refractive_index": 3.625, "birefringence": 0.057, "lowest_optical_vibration_at_Γ_in_cm⁻¹": 74, "highest_vibration_at_Γ_without_the_longitudinal_shift_in_cm⁻¹": 372, "highest_vibration_at_Γ_with_the_longitudinal_shift_in_cm⁻¹": 383}, "structure": {"cell": {"a": 5.71, "c": 11.111}, "sites": [["Zn", "4a", 0, 0, 0], ["Si", "4b", 0, 0, 0.5], ["As", "8d", 0.2641, 0.25, 0.125]], "relaxed_in": "revPBE", "starting_structure": "a calculated one from the Materials Project"}, "notes_on_the_results": {"notes": ["Electronic permittivity ε∞, with the ions held: 13.00 in the plane of a and b and 13.41 along c, with a mean of 13.14. Well below the gap and above the vibrations, the mean gives a refractive index of 3.625, and the birefringence is 0.057, with the higher index for a field along c. In revPBE, whose gaps are usually too narrow, the least direct gap is only 0.83 eV, so the index and the figures that follow from it may be too large. In our tests r²SCAN's ε∞ was 7% above measurement in GaAs, but 29% in Cu₂O, whose band edge has d states.", "Born charges in e, as means over directions: Zn +1.95 (principal values +1.73, +2.06 and +2.06), Si +1.77, As −1.86.", "Static permittivity, with the ions free and the cell held: 15.0 in the plane of a and b and 15.1 along c, with a mean of 15.1. Of the 1.92 that the ions add to the mean, 0.47 comes from the vibration at 372 cm⁻¹ (kinetic energy 80% Si and 19% As), 0.39 from that at 190 cm⁻¹ (58% Zn and 36% As) and 0.29 from that at 214 cm⁻¹ (57% As and 43% Zn). The lowest vibration that adds 0.1 or more is at 124 cm⁻¹ (64% As, 20% Zn and 16% Si), and adds 0.17. The polar vibrations' mean frequency, weighted by what each adds and taken over inverse squares, is 218 cm⁻¹. That leaves out those under 124 cm⁻¹, which together add only 0.07.", "Optical vibrations at Γ, without the longitudinal shift, in cm⁻¹: 74* (×2), 103, 104*, 124* (×2), 186, 188, 190* (×2), 208, 214* (×2), 223, 226*, 350* (×2), 354*, 369, 372* (×2). Those marked * are infrared-active. The lowest one's kinetic energy is 52% Zn and 45% As, and the highest one's 80% Si and 19% As. With the field that a long polar wave brings, the highest frequency in any direction is 383 cm⁻¹."], "on_the_method": {"caveats": ["In revPBE, whose gaps are usually too narrow, the least direct gap is only 0.83 eV, so the index and the figures that follow from it may be too large."]}}, "run_times": {"this_calculation": ["Our DFT code, revPBE DFPT Γ-point phonons, permittivity and Born charges with their ground state (8 atoms, 147 k-points, 256-point k-mesh for the field's response in a reduced basis): 63 s on 16 vCPUs (AMD EPYC).", "Our DFT code, revPBE DFPT permittivity and Born charges with their ground state (8 atoms, 600 k-points, 4,752-point non-uniform k-mesh for the field's response in a reduced basis): 13 min on 32 vCPUs (Intel Xeon).", "Together these used 7.0 vCPU-hours."]}}